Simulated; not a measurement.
{"material": "amorphous Hf₆₀Y₄₀ oxynitride with 42% N", "family": "amorphous high-κ oxides", "design": {"base": "Hf", "second": "Y", "second_percent": 40, "third": null, "third_percent": 0, "fourth": null, "fourth_percent": 0, "nitrogen": 42}, "nominal_atomic_percent": {"Hf": 24.12, "N": 25.12, "O": 34.68, "Y": 16.08}, "method": "One cell of this glass, which learned potentials quenched from the melt and DFT then relaxed. One cell's values scatter about the glass's. Springs kept the hot anions from pairing. So fast a quench leaves more disorder than a real glass has, and the composition may really crystallise or unmix. VASP then calculated the cells in r²SCAN+rVV10 at one k-point, without spin. A cell counts as relaxed if no force is over 0.15 eV/Å. A learned potential proposes how the ions follow a strain or a field, and directions in which it slides are pinned. That can leave one cell's modulus a fifth too high. The moduli are Voigt's averages, an upper bound. Neighbours are counted within 1.32 times the cation's usual distance to its three nearest anions, and their means are over the cations. The mean bond length averages each kind of bond's median. The formation energy is from the elements' crystals and molecules, whose runs had their own cutoff and k-meshes, with no correction. The electrons' responses are plain r²SCAN's. The spectrum is of independent electrons on a finer mesh, with the empty bands raised by HSE06's shift. Tauc's line is fitted where α is 30,000 to 200,000 per cm, and no gap is given where it ends well below the cells' lowest transitions. The index is at 633 nm, from ε∞ in a finite field, with that spectrum's dispersion.", "check_against_measurements": {"summary": "Against measurements on dense films and bulk glasses of oxides and oxynitrides, this method's mean error, and its root-mean-square error in a change, were: density 1% low and 5% (45 cases); Young's modulus 18% low and 21% (29 cases); index 1% high and 3% (34 cases); dielectric constant κ 3% low and 37% (76 cases); Tauc gap 13% low and 23% (31 cases, and 1 with no value). Over amorphous materials of all sorts, they were 1% high and 2% for 50 bond lengths, and 1% high and 13% for 53 coordination numbers. No formation energy or thermal conductivity was compared.", "properties": {"density": {"bar": "met", "least_change_taken_as_resolved": "12%"}, "Young's modulus": {"bar": "missed, with an error in a change of 21% (23% among films), against a bar of 11% and 64% for predicting no change", "least_change_taken_as_resolved": "26%"}, "refractive index": {"bar": "missed, with an error in a change of 4.1% among films, against a bar of 3.5% and 19% for predicting no change", "least_change_taken_as_resolved": "7%"}, "dielectric constant κ": {"bar": "missed, with an error in a change of 37% (45% among films), against a bar of 15% and 90% for predicting no change", "least_change_taken_as_resolved": "57%"}, "Tauc gap": {"bar": "missed, with an error in a change of 23%, against a bar of 9% and 39% for predicting no change", "least_change_taken_as_resolved": "26%"}, "mean bond length": {"bar": "missed, with an error in a change of 2.7% among films, against a bar of 2% and 22% for predicting no change", "least_change_taken_as_resolved": "4%"}, "mean coordination number": {"bar": "missed, with an error in a change of 13% (15% among films), against a bar of 10% and 69% for predicting no change", "least_change_taken_as_resolved": "17%"}}}, "atoms_in_the_cell": {"Hf": 25, "N": 26, "O": 35, "Y": 16}, "density_g_per_cm3": 8.025, "youngs_modulus_gpa": 133.053, "mean_coordination": 5.829, "mean_bond_length_angstrom": 2.21, "formation_energy_ev_per_atom": -2.871, "static_dielectric_constant": 22.881, "refractive_index": 2.36, "tauc_gap_ev": 3.139, "bulk_modulus_gpa": 120.412, "shear_modulus_gpa": 50.558, "electronic_dielectric_constant": 5.238, "hse06_gap_between_levels_at_gamma_ev": 3.31, "failures": [], "structure_from_the_learned_potential": {"cubic_cell_side_angstrom": 11.183, "positions_angstrom": {"Hf": [[4.438, 3.22, 9.561], [4.084, 2.794, 1.961], [9.744, 3.113, 7.227], [1.581, 6.23, 8.389], [6.822, 5.06, 0.45], [2.869, 8.428, 2.621], [0.762, 0.251, 2.249], [2.271, 7.961, 5.629], [10.065, 3.15, 2.038], [6.12, 2.128, 6.572], [3.501, 5.953, 0.45], [7.155, 2.087, 1.867], [3.351, 5.478, 3.907], [1.64, 2.912, 0.191], [8.948, 1.502, 4.397], [9.169, 10.826, 1.113], [8.838, 7.556, 1.646], [2.089, 10.022, 8.228], [0.752, 5.622, 2.205], [3.164, 10.927, 0.395], [11.146, 0.669, 9.669], [1.617, 2.931, 4.074], [6.096, 10.495, 1.242], [8.597, 9.619, 3.956], [7.948, 2.474, 9.98]], "N": [[11.039, 4.343, 3.469], [8.309, 3.12, 3.326], [0.125, 2.609, 5.893], [2.438, 4.317, 5.433], [2.504, 4.326, 2.483], [7.944, 0.392, 2.981], [1.78, 9.808, 1.597], [7.534, 0.766, 0.136], [8.459, 3.559, 0.564], [1.79, 6.868, 3.918], [7.474, 9.139, 1.904], [9.701, 9.075, 0.192], [4.017, 9.612, 8.034], [1.72, 10.556, 10.17], [3.448, 3.917, 0.06], [9.49, 10.578, 5.593], [4.483, 9.647, 2.15], [8.221, 2.08, 6.213], [2.397, 1.445, 1.419], [3.804, 8.9, 4.634], [0.188, 4.128, 0.761], [10.731, 1.008, 0.582], [5.283, 1.108, 2.001], [9.576, 1.676, 8.75], [5.543, 0.304, 5.874], [6.289, 3.867, 9.982]], "O": [[7.014, 8.681, 4.837], [10.317, 10.306, 2.756], [7.364, 6.188, 2.354], [3.727, 2.437, 3.902], [0.356, 4.572, 7.76], [0.588, 6.959, 6.582], [6.727, 1.56, 8.422], [6.952, 9.729, 8.345], [5.825, 6.764, 7.77], [0.393, 6.378, 9.941], [3.18, 6.955, 7.07], [1.948, 7.096, 1.169], [1.231, 9.567, 6.246], [6.4, 4.201, 6.293], [1.265, 0.642, 7.682], [9.396, 7.821, 3.567], [1.858, 0.659, 4.089], [4.079, 1.336, 10.192], [5.363, 6.456, 11.088], [2.976, 6.963, 9.957], [4.336, 2.738, 7.506], [1.133, 2.363, 9.573], [8.837, 4.189, 8.837], [5.059, 9.892, 10.733], [4.144, 6.724, 2.295], [5.255, 5.843, 4.595], [5.865, 3.856, 1.89], [9.981, 10.121, 8.665], [3.043, 4.631, 8.545], [1.032, 8.373, 8.617], [10.804, 1.705, 3.378], [9.037, 4.946, 6.027], [9.0, 7.353, 8.071], [8.146, 6.544, 10.886], [10.507, 6.585, 1.19]], "Y": [[4.189, 0.183, 3.963], [8.386, 8.623, 9.666], [0.412, 0.334, 5.677], [0.714, 8.411, 10.949], [10.464, 8.615, 7.084], [0.044, 5.203, 5.516], [7.7, 5.646, 7.708], [7.418, 4.86, 4.349], [1.875, 2.941, 7.465], [9.978, 5.188, 10.521], [4.781, 7.873, 9.31], [8.414, 0.111, 7.511], [5.467, 9.242, 6.285], [5.307, 11.156, 8.964], [4.46, 5.152, 6.794], [5.883, 7.813, 3.149]]}}, "structure_relaxed_by_dft": {"cubic_cell_side_angstrom": 11.211, "positions_angstrom": {"Hf": [[4.445, 3.219, 9.579], [4.075, 2.792, 1.927], [9.795, 3.133, 7.252], [1.58, 6.223, 8.43], [6.814, 5.076, 0.455], [2.861, 8.444, 2.654], [0.753, 0.245, 2.221], [2.32, 7.966, 5.69], [10.053, 3.211, 2.048], [6.178, 2.145, 6.6], [3.485, 5.937, 0.509], [7.156, 2.073, 1.875], [3.361, 5.475, 3.917], [1.618, 2.917, 0.159], [9.026, 1.534, 4.426], [9.17, 10.847, 1.098], [8.83, 7.563, 1.645], [2.135, 10.068, 8.244], [0.736, 5.667, 2.195], [3.16, 10.951, 0.372], [11.178, 0.664, 9.676], [1.57, 2.943, 4.052], [6.084, 10.5, 1.301], [8.623, 9.655, 3.963], [7.97, 2.467, 10.001]], "N": [[11.033, 4.401, 3.473], [8.304, 3.123, 3.35], [0.106, 2.587, 5.861], [2.396, 4.319, 5.427], [2.517, 4.38, 2.438], [8.008, 0.422, 2.974], [1.802, 9.836, 1.576], [7.525, 0.752, 0.125], [8.452, 3.578, 0.565], [1.816, 6.889, 3.964], [7.499, 9.165, 1.948], [9.689, 9.085, 0.194], [4.068, 9.672, 8.085], [1.724, 10.588, 10.181], [3.424, 3.913, 0.028], [9.533, 10.625, 5.595], [4.508, 9.655, 2.239], [8.279, 2.081, 6.244], [2.39, 1.446, 1.385], [3.822, 8.943, 4.691], [0.177, 4.153, 0.764], [10.741, 0.977, 0.531], [5.292, 1.118, 2.021], [9.613, 1.688, 8.767], [5.564, 0.387, 5.795], [6.302, 3.846, 10.012]], "O": [[7.032, 8.732, 4.865], [10.334, 10.366, 2.756], [7.361, 6.197, 2.367], [3.666, 2.464, 3.857], [0.348, 4.561, 7.789], [0.623, 6.962, 6.633], [6.768, 1.529, 8.442], [7.022, 9.764, 8.352], [5.847, 6.664, 7.888], [0.323, 6.441, 9.921], [3.224, 6.968, 7.156], [1.935, 7.14, 1.185], [1.247, 9.567, 6.27], [6.441, 4.201, 6.286], [1.353, 0.655, 7.655], [9.427, 7.853, 3.555], [1.823, 0.666, 4.061], [4.105, 1.333, 10.224], [5.33, 6.444, 11.132], [2.934, 6.9, 10.019], [4.387, 2.79, 7.52], [1.148, 2.357, 9.563], [8.852, 4.182, 8.864], [5.033, 9.886, 10.823], [4.137, 6.766, 2.335], [5.243, 5.854, 4.636], [5.848, 3.862, 1.872], [10.073, 10.159, 8.688], [3.031, 4.627, 8.546], [1.107, 8.394, 8.641], [10.852, 1.771, 3.3], [9.086, 4.954, 6.046], [9.031, 7.367, 8.089], [8.14, 6.554, 10.919], [10.511, 6.604, 1.169]], "Y": [[4.162, 0.212, 3.947], [8.387, 8.606, 9.688], [0.445, 0.297, 5.686], [0.701, 8.435, 10.971], [10.526, 8.615, 7.14], [0.071, 5.227, 5.528], [7.746, 5.639, 7.719], [7.47, 4.885, 4.357], [1.89, 2.942, 7.452], [9.986, 5.207, 10.539], [4.709, 7.82, 9.299], [8.479, 0.108, 7.534], [5.49, 9.408, 6.283], [5.411, 11.15, 9.105], [4.495, 5.141, 6.824], [5.88, 7.832, 3.211]]}}, "run_times": ["melt and quench on the learned potential PET-MAD-S 1.6 (with VASP's single points, to correct its pressure), 6 runs (97 to 102 atoms): 9,296 to 11,703 s each on 4 vCPUs (AMD EPYC).", "r²SCAN+rVV10 relaxation in VASP, 6 runs (97 to 102 atoms): 612 to 9,118 s each on 16 vCPUs (AMD EPYC).", "r²SCAN response to a field in VASP, 4 runs (97 to 102 atoms): 1,287 to 2,889 s each on 16 vCPUs (AMD EPYC, Intel Xeon).", "r²SCAN+rVV10 force constants in VASP, 4 runs (97 to 102 atoms): 733 to 1,263 s each on 16 vCPUs (AMD EPYC).", "r²SCAN+rVV10 elastic constants in VASP, 6 runs (97 to 102 atoms): 1,063 to 1,943 s each on 16 vCPUs (AMD EPYC, Intel Xeon).", "HSE06 levels in VASP, 4 runs (97 to 102 atoms): 367 to 449 s each on 16 vCPUs (AMD EPYC, Intel Xeon).", "r²SCAN optical spectrum in VASP, 4 runs (97 to 102 atoms): 731 to 2,289 s each on 16 vCPUs (AMD EPYC, Intel Xeon)."]}